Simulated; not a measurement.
{"material": "amorphous Al₈₀Zr₂₀ oxide", "family": "silicate glasses and oxynitrides", "design": {"base": "Al", "second": "Zr", "second_percent": 20, "third": null, "third_percent": 0, "fourth": null, "fourth_percent": 0, "nitrogen": 0}, "nominal_atomic_percent": {"Al": 30.77, "O": 61.54, "Zr": 7.69}, "method": "One cell of this glass, which learned potentials quenched from the melt and DFT then relaxed. One cell's values scatter about the glass's. Springs kept the hot anions from pairing. So fast a quench leaves more disorder than a real glass has, and the composition may really crystallise or unmix. VASP then calculated the cells in r²SCAN+rVV10 at one k-point, without spin. A cell counts as relaxed if no force is over 0.15 eV/Å. A learned potential proposes how the ions follow a strain or a field, and directions in which it slides are pinned. That can leave one cell's modulus a fifth too high. The moduli are Voigt's averages, an upper bound. Neighbours are counted within 1.32 times the cation's usual distance to its three nearest anions, and their means are over the cations. The mean bond length averages each kind of bond's median. The formation energy is from the elements' crystals and molecules, whose runs had their own cutoff and k-meshes, with no correction. The electrons' responses are plain r²SCAN's. The spectrum is of independent electrons on a finer mesh, with the empty bands raised by HSE06's shift. Tauc's line is fitted where α is 30,000 to 200,000 per cm, and no gap is given where it ends well below the cells' lowest transitions. The index is at 633 nm, from ε∞ in a finite field, with that spectrum's dispersion.", "check_against_measurements": {"summary": "Against measurements on dense films and bulk glasses of oxides and oxynitrides, this method's mean error, and its root-mean-square error in a change, were: density 1% low and 5% (45 cases); Young's modulus 18% low and 21% (29 cases); index 1% high and 3% (34 cases); dielectric constant κ 3% low and 37% (76 cases); Tauc gap 13% low and 23% (31 cases, and 1 with no value). Over amorphous materials of all sorts, they were 1% high and 2% for 50 bond lengths, and 1% high and 13% for 53 coordination numbers. No formation energy or thermal conductivity was compared.", "properties": {"density": {"bar": "met", "least_change_taken_as_resolved": "12%"}, "Young's modulus": {"bar": "missed, with an error in a change of 21% (23% among films), against a bar of 11% and 64% for predicting no change", "least_change_taken_as_resolved": "26%"}, "refractive index": {"bar": "missed, with an error in a change of 4.1% among films, against a bar of 3.5% and 19% for predicting no change", "least_change_taken_as_resolved": "7%"}, "dielectric constant κ": {"bar": "missed, with an error in a change of 37% (45% among films), against a bar of 15% and 90% for predicting no change", "least_change_taken_as_resolved": "57%"}, "Tauc gap": {"bar": "missed, with an error in a change of 23%, against a bar of 9% and 39% for predicting no change", "least_change_taken_as_resolved": "26%"}, "mean bond length": {"bar": "missed, with an error in a change of 2.7% among films, against a bar of 2% and 22% for predicting no change", "least_change_taken_as_resolved": "4%"}, "mean coordination number": {"bar": "missed, with an error in a change of 13% (15% among films), against a bar of 10% and 69% for predicting no change", "least_change_taken_as_resolved": "17%"}}}, "atoms_in_the_cell": {"Al": 30, "O": 59, "Zr": 7}, "density_g_per_cm3": 3.695, "youngs_modulus_gpa": 155.052, "mean_coordination": 4.946, "mean_bond_length_angstrom": 1.888, "formation_energy_ev_per_atom": -3.31, "static_dielectric_constant": 10.44, "refractive_index": 1.789, "tauc_gap_ev": 5.595, "bulk_modulus_gpa": 133.629, "shear_modulus_gpa": 59.334, "electronic_dielectric_constant": 3.138, "hse06_gap_between_levels_at_gamma_ev": 5.28, "failures": [], "structure_from_the_learned_potential": {"cubic_cell_side_angstrom": 10.244, "positions_angstrom": {"Al": [[5.515, 2.222, 1.376], [1.629, 9.808, 3.772], [6.605, 7.72, 2.086], [6.697, 6.374, 9.732], [6.114, 9.485, 8.842], [8.648, 9.18, 3.643], [9.257, 4.66, 8.713], [5.603, 1.004, 6.329], [8.351, 2.112, 5.1], [4.512, 4.214, 9.051], [6.38, 4.776, 2.704], [1.019, 2.68, 3.312], [2.617, 3.528, 0.953], [9.825, 7.189, 7.132], [0.744, 10.068, 9.726], [0.065, 2.132, 7.312], [6.182, 10.171, 3.507], [2.277, 8.656, 6.984], [9.848, 4.551, 5.23], [10.195, 2.186, 0.268], [8.016, 0.324, 0.927], [1.503, 5.577, 2.571], [1.8, 4.364, 7.51], [4.17, 6.599, 0.837], [9.064, 5.918, 2.226], [7.677, 6.806, 5.019], [2.916, 4.976, 4.813], [8.694, 8.151, 9.444], [8.223, 9.771, 6.584], [7.448, 3.612, 0.24]], "O": [[4.977, 0.577, 4.717], [7.752, 0.641, 4.165], [7.502, 4.92, 9.215], [9.048, 8.695, 7.676], [5.232, 8.192, 0.964], [2.611, 6.453, 3.651], [9.144, 1.067, 6.469], [2.888, 7.732, 0.193], [0.986, 2.932, 1.475], [6.558, 5.617, 4.187], [1.291, 7.312, 7.543], [9.075, 3.303, 9.9], [8.185, 7.222, 3.156], [6.656, 6.308, 6.459], [8.073, 8.602, 5.244], [4.235, 1.46, 7.206], [6.301, 7.731, 8.618], [7.474, 9.447, 2.225], [0.86, 4.77, 9.004], [7.658, 9.67, 9.717], [10.078, 2.665, 4.555], [2.754, 5.313, 1.097], [3.136, 3.132, 9.548], [9.355, 6.5, 8.725], [1.792, 2.583, 7.206], [2.274, 3.958, 3.379], [7.854, 4.649, 1.732], [5.421, 4.354, 7.56], [3.731, 2.451, 1.709], [9.736, 0.601, 0.827], [10.182, 5.166, 3.452], [4.155, 6.105, 5.506], [1.441, 4.855, 5.822], [2.075, 1.293, 3.696], [7.785, 7.218, 0.592], [8.128, 3.919, 5.039], [5.631, 3.453, 0.075], [4.18, 3.625, 5.061], [5.177, 0.601, 2.172], [0.325, 6.218, 1.286], [1.821, 9.861, 8.123], [5.514, 6.076, 1.927], [0.423, 1.465, 8.955], [0.032, 9.483, 3.388], [4.974, 5.898, 9.635], [2.218, 0.392, 0.283], [9.275, 6.262, 5.764], [5.666, 8.407, 3.673], [5.773, 3.151, 2.956], [4.007, 8.289, 6.767], [3.198, 5.315, 8.089], [4.707, 0.098, 9.5], [6.701, 2.276, 5.976], [3.0, 9.077, 2.881], [0.13, 8.462, 9.981], [9.621, 3.781, 7.174], [6.575, 10.072, 7.203], [2.118, 8.995, 5.271], [7.254, 1.889, 0.974]], "Zr": [[3.785, 9.609, 1.03], [3.985, 2.159, 3.738], [1.268, 6.67, 9.723], [6.167, 4.256, 5.721], [4.894, 6.54, 7.426], [2.919, 1.314, 8.548], [3.818, 7.921, 4.519]]}}, "structure_relaxed_by_dft": {"cubic_cell_side_angstrom": 10.244, "positions_angstrom": {"Al": [[5.512, 2.216, 1.374], [1.636, 9.805, 3.767], [6.608, 7.717, 2.083], [6.694, 6.374, 9.741], [6.119, 9.483, 8.841], [8.646, 9.171, 3.638], [9.249, 4.658, 8.713], [5.601, 1.001, 6.331], [8.349, 2.118, 5.091], [4.514, 4.215, 9.06], [6.38, 4.773, 2.714], [1.017, 2.68, 3.308], [2.62, 3.523, 0.953], [9.823, 7.188, 7.127], [0.739, 10.068, 9.728], [0.057, 2.13, 7.311], [6.18, 10.17, 3.504], [2.279, 8.662, 6.984], [9.851, 4.554, 5.222], [10.191, 2.186, 0.273], [8.019, 0.323, 0.937], [1.502, 5.576, 2.565], [1.802, 4.364, 7.509], [4.171, 6.602, 0.843], [9.066, 5.923, 2.219], [7.672, 6.803, 5.022], [2.919, 4.981, 4.806], [8.695, 8.15, 9.442], [8.224, 9.768, 6.582], [7.449, 3.613, 0.245]], "O": [[4.979, 0.57, 4.719], [7.754, 0.645, 4.152], [7.499, 4.924, 9.223], [9.044, 8.691, 7.674], [5.234, 8.189, 0.963], [2.618, 6.457, 3.641], [9.144, 1.062, 6.463], [2.89, 7.733, 0.187], [0.99, 2.928, 1.474], [6.54, 5.623, 4.195], [1.291, 7.316, 7.537], [9.079, 3.314, 9.912], [8.184, 7.218, 3.156], [6.663, 6.295, 6.471], [8.065, 8.603, 5.24], [4.233, 1.462, 7.201], [6.304, 7.73, 8.624], [7.471, 9.44, 2.225], [0.854, 4.768, 8.997], [7.661, 9.667, 9.725], [10.078, 2.668, 4.554], [2.759, 5.309, 1.099], [3.136, 3.14, 9.545], [9.358, 6.499, 8.721], [1.784, 2.582, 7.214], [2.27, 3.959, 3.373], [7.856, 4.65, 1.742], [5.4, 4.347, 7.556], [3.727, 2.441, 1.705], [9.738, 0.599, 0.833], [10.183, 5.173, 3.448], [4.144, 6.11, 5.516], [1.442, 4.85, 5.821], [2.072, 1.292, 3.694], [7.794, 7.216, 0.594], [8.126, 3.924, 5.024], [5.63, 3.449, 0.074], [4.177, 3.63, 5.047], [5.18, 0.604, 2.177], [0.327, 6.211, 1.276], [1.817, 9.867, 8.123], [5.527, 6.07, 1.918], [0.404, 1.466, 8.955], [0.035, 9.462, 3.387], [4.972, 5.898, 9.641], [2.218, 0.396, 0.279], [9.274, 6.264, 5.759], [5.671, 8.401, 3.673], [5.768, 3.151, 2.952], [4.008, 8.296, 6.782], [3.188, 5.328, 8.101], [4.718, 0.103, 9.506], [6.703, 2.272, 5.977], [3.007, 9.079, 2.88], [0.131, 8.46, 9.981], [9.609, 3.776, 7.171], [6.578, 10.072, 7.204], [2.129, 9.012, 5.271], [7.255, 1.888, 0.979]], "Zr": [[3.779, 9.607, 1.022], [3.984, 2.153, 3.735], [1.272, 6.671, 9.709], [6.169, 4.255, 5.724], [4.893, 6.537, 7.429], [2.922, 1.319, 8.547], [3.827, 7.925, 4.522]]}}, "run_times": ["melt and quench on the learned potential PET-MAD-S 1.6, 3 runs (99 atoms): 5,628 to 5,799 s each on 4 vCPUs (Intel Xeon).", "r²SCAN+rVV10 relaxation in VASP, 6 runs (96 to 99 atoms): 187 to 523 s each on 16 vCPUs (AMD EPYC).", "r²SCAN response to a field in VASP, 4 runs (96 to 99 atoms): 640 to 1,398 s each on 16 vCPUs (AMD EPYC, Intel Xeon).", "r²SCAN+rVV10 force constants in VASP, 4 runs (96 to 99 atoms): 363 to 1,020 s each on 16 vCPUs (AMD EPYC, Intel Xeon).", "r²SCAN+rVV10 elastic constants in VASP, 6 runs (96 to 99 atoms): 525 to 881 s each on 16 vCPUs (AMD EPYC, Intel Xeon).", "HSE06 levels in VASP, 4 runs (96 to 99 atoms): 138 to 170 s each on 16 vCPUs (AMD EPYC).", "r²SCAN optical spectrum in VASP, 4 runs (96 to 99 atoms): 312 to 599 s each on 16 vCPUs (AMD EPYC).", "melt and quench on the learned potential PET-MAD-S 1.6 (with VASP's single points, to correct its pressure), 3 runs (96 atoms): 6,686 to 6,760 s each on 4 vCPUs (AMD EPYC)."]}